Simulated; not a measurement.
{"material": "Hf0.5Zr0.5O2 with S on 6.25% of the anion sites, stress-free", "series": ["Hf0.5Zr0.5O2 with n S on anion sites, in a cell of 32 formula units, stress-free: the number n changes", "Fluorite oxides with 4 S on anion sites, in a cell of 32 formula units, stress-free: the host changes"], "method": "Plane-wave PAW DFT in our DFT code, with static nuclei, in a neutral periodic cell of 32 formula units, Hf16Zr16O60S4. Structures were searched with the learned potential PET-MAD, which also proposed the steps, and relaxed on r²SCAN+rVV10's forces at the k-point (¼, ¼, ¼). Values in r²SCAN, PBEsol and LDA are each relaxed again in that functional, on its own lattice, and HSE06's are single points on the r²SCAN+rVV10 structures. Energies, gaps and charges are taken on four k-points that include Γ, after a search for lower electronic states, which also tries spin in the main method, and in the others if the gap is narrow. A gap is between the last filled and the first empty level there, a defect's included. The smooth cutoff is centred at 570 eV, or 510 eV in HSE06. The cell's edges are free and its angles held, but for the monoclinic phase's own. The polar phase's long axis is a, its polar and spacer layers alternate along b, and its polar axis is c. Space groups are those of the pure oxides. Each phase was tested for a plateau by relaxing its atoms further, towards 0.001 eV/Å, and then its cell if they moved, and any fall of over 0.5 meV per formula unit was kept. The cations are in one fixed quasi-random arrangement. Coordinations are Hoppe's effective ones, with their weighted bond lengths. PET-MAD tried each compensating vacancy or guest anion on each site in turn, separately in each stress-free phase. The search for the tetragonal phase leans against forms in which Hf and Zr lose their eighth bond, and of two searches for a sevenfold phase, one that keeps it whole is preferred to one that half collapses. Two cells' levels are lined up by the mean electrostatic potential at their O atoms. There is no vibrational, surface or interface energy.", "known_errors": ["The checks against measurements give mean differences, for r²SCAN+rVV10 unless another method is named. Our marks were set beforehand. A value's is in brackets, and changes between compositions or stresses have to be within 50% of their size, with 80% going the right way.", "The polar phase's lattice constants, against measured ones of HfO2 with Ce, Y or Zr and of ZrO2: 0.6% off on 16 values (mark 1%). This met our marks.", "The HSE06 gap, against a film of Hf0.5Zr0.5O2: 6% too high on 1 value (mark 10%). This met our marks.", "The tetragonal phase's energy over the monoclinic's at 0 K, against the heats of that change in hot HfO2 and ZrO2: 28% too high on 2 values (mark 30%); the change is 98% off. This missed our marks.", "Whether the dopants with which one lab found a high remanent polarisation (Y, La, Sr, Ba, Nd, Sm and Er) favour polar over monoclinic HfO2, at 6.25%, more than those with a low one (Al, Ga, In, Mg, Co and Ni): 42 of 42 pairs go the right way. This met our marks. The order within either group wasn't tested.", "Which way HfO2's phases move with more Y, Sr, Ba, Mg or Ce, against experiment: 5 of 6 go the right way. This met our marks. The wrong one is Mg's.", "Other dopants weren't checked, nor the effects of vacancies or strain.", "VASP's r²SCAN+rVV10 differs by 6% on 23 energies (of 36 meV per formula unit on average).", "In undoped crystals, on 33 energies (of 47 meV per formula unit on average), the differences from the RPA are 6% for r²SCAN+rVV10, 33% for r²SCAN, 13% for PBEsol, 35% for LDA and 50% for HSE06.", "A doped cell's stress-free phases are searched twice, the second time harder. So a lower form may remain.", "Another quasi-random arrangement of the dopants changed 84 energies between phases by 24% on average, and 28 meV per formula unit at most."], "doubts": ["Some of these results are doubtful; see the notes after them."], "energy_over_the_polar_phase_meV_per_formula_unit": {"monoclinic (P2₁/c)": {"r²SCAN+rVV10": -58.5, "r²SCAN": -68.7, "PBEsol": -67.6, "LDA": -60.7, "HSE06": -78.1, "methods_agree_on_the_sign": "yes"}, "antipolar orthorhombic (Pbca)": {"r²SCAN+rVV10": -15.5, "r²SCAN": -13.8, "PBEsol": -13.1, "LDA": -14.7, "HSE06": -12.7, "methods_agree_on_the_sign": "yes"}, "tetragonal (P4₂/nmc)": {"r²SCAN+rVV10": 51.5, "r²SCAN": 43.1, "PBEsol": 48.4, "LDA": 49.6, "HSE06": 40.2, "methods_agree_on_the_sign": "yes"}, "non-polar orthorhombic (Pbcn)": {"r²SCAN+rVV10": 35.4, "r²SCAN": -4.7, "PBEsol": 40.1, "HSE06": -26.5, "methods_agree_on_the_sign": "no among these, but there is no value in LDA"}}, "lowest_of_these": {"r²SCAN+rVV10": "monoclinic", "r²SCAN": "monoclinic", "PBEsol": "monoclinic", "LDA": "monoclinic", "HSE06": "monoclinic"}, "changes": {"from": "Hf0.5Zr0.5O2, stress-free", "the monoclinic (P2₁/c) phase's energy over the polar phase's, in meV per formula unit": {"r²SCAN+rVV10": -19.6, "r²SCAN": -13.0, "PBEsol": -11.2, "LDA": -16.5, "HSE06": -12.5, "methods_agree_on_the_sign": "yes"}, "the antipolar orthorhombic (Pbca) phase's energy over the polar phase's, in meV per formula unit": {"r²SCAN+rVV10": 1.3, "r²SCAN": -0.8, "PBEsol": 0.9, "LDA": 1.2, "HSE06": -2.2, "methods_agree_on_the_sign": "too close to tell"}, "the tetragonal (P4₂/nmc) phase's energy over the polar phase's, in meV per formula unit": {"r²SCAN+rVV10": -2.4, "r²SCAN": -13.3, "PBEsol": -2.1, "LDA": 10.4, "HSE06": -14.0, "methods_agree_on_the_sign": "no"}, "the non-polar orthorhombic (Pbcn) phase's energy over the polar phase's, in meV per formula unit": {"r²SCAN+rVV10": -52.9, "r²SCAN": -51.2, "PBEsol": -45.4, "HSE06": -46.0, "methods_agree_on_the_sign": "yes among these, but there is no value in LDA"}, "the polar phase's gap, in eV": {"r²SCAN+rVV10": -1.61, "r²SCAN": -1.62, "PBEsol": -1.53, "LDA": -1.63, "HSE06": -1.93, "methods_agree_on_the_sign": "yes"}, "the polar phase's last filled and first empty levels, in eV": {"HSE06": [1.56, -0.37]}}, "phases": {"polar orthorhombic (Pca2₁)": {"search": "PET-MAD relaxed 315 starts, of which 259 kept this phase, and r²SCAN+rVV10 refined 18.", "r²SCAN+rVV10": {"a_b_c_A": [5.326, 5.085, 5.106], "volume_per_cation_site_A3": 34.57, "by_element": {"Hf": {"coordination": 6.5, "bond_A": 2.145, "bader_charge_e": 2.7}, "Zr": {"coordination": 6.4, "bond_A": 2.156, "bader_charge_e": 2.65}, "O": {"coordination": 3.4, "bond_A": 2.143, "bader_charge_e": -1.35}, "S": {"coordination": 3.9, "bond_A": 2.553, "bader_charge_e": -1.15}}, "mean_anion_shifts_from_fluorite_A": {"tetragonal_along_a": 0.366, "polar_along_c": 0.359, "antipolar_along_c": 0.362}, "rms_shift_from_the_pure_phase_A": 0.2}, "r²SCAN": {"a_b_c_A": [5.339, 5.098, 5.127]}, "PBEsol": {"a_b_c_A": [5.316, 5.077, 5.097]}, "LDA": {"a_b_c_A": [5.275, 5.04, 5.05]}, "gap_eV": {"r²SCAN+rVV10": 2.97, "r²SCAN": 2.96, "PBEsol": 2.5, "LDA": 2.42, "HSE06": 3.79}, "lowest_sites_found": [{"what": "S", "bonded_sites": ["Hf", "Hf", "Zr"]}, {"what": "S", "bonded_sites": ["Hf", "Zr", "Zr"]}, {"what": "S", "bonded_sites": ["Hf", "Zr", "Zr"]}, {"what": "S", "bonded_sites": ["Hf", "Hf", "Zr"]}]}, "monoclinic (P2₁/c)": {"search": "PET-MAD relaxed 267 starts, of which 252 kept this phase, and r²SCAN+rVV10 refined 10.", "r²SCAN+rVV10": {"a_b_c_A": [5.213, 5.164, 5.297], "angles_deg": [90.0, 90.0, 98.6], "volume_per_cation_site_A3": 35.25, "by_element": {"Hf": {"coordination": 6.6, "bond_A": 2.146, "bader_charge_e": 2.7}, "Zr": {"coordination": 6.4, "bond_A": 2.157, "bader_charge_e": 2.64}, "O": {"coordination": 3.4, "bond_A": 2.145, "bader_charge_e": -1.35}, "S": {"coordination": 3.8, "bond_A": 2.576, "bader_charge_e": -1.15}}}, "r²SCAN": {"a_b_c_A": [5.242, 5.187, 5.301], "angles_deg": [90.0, 90.0, 98.8]}, "PBEsol": {"a_b_c_A": [5.215, 5.161, 5.287], "angles_deg": [90.0, 90.0, 98.9]}, "LDA": {"a_b_c_A": [5.164, 5.114, 5.251], "angles_deg": [90.0, 90.0, 98.8]}, "gap_eV": {"r²SCAN+rVV10": 2.65, "r²SCAN": 2.67, "PBEsol": 2.18, "LDA": 2.09, "HSE06": 3.43}, "last_filled_and_first_empty_levels'_shifts_from_the_polar_phase_eV": {"HSE06": [0.38, 0.02]}, "lowest_sites_found": [{"what": "S", "bonded_sites": ["Hf", "Zr", "Zr"]}, {"what": "S", "bonded_sites": ["Zr", "Zr", "Zr"]}, {"what": "S", "bonded_sites": ["Hf", "Zr", "Zr"]}, {"what": "S", "bonded_sites": ["Hf", "Hf", "Zr"]}]}, "antipolar orthorhombic (Pbca)": {"search": "PET-MAD relaxed 251 starts, of which 251 kept this phase, and r²SCAN+rVV10 refined 18.", "r²SCAN+rVV10": {"a_b_c_A": [5.313, 5.08, 5.106], "volume_per_cation_site_A3": 34.46, "by_element": {"Hf": {"coordination": 6.6, "bond_A": 2.151, "bader_charge_e": 2.69}, "Zr": {"coordination": 6.6, "bond_A": 2.162, "bader_charge_e": 2.67}, "O": {"coordination": 3.4, "bond_A": 2.149, "bader_charge_e": -1.35}, "S": {"coordination": 3.6, "bond_A": 2.514, "bader_charge_e": -1.14}}}, "r²SCAN": {"a_b_c_A": [5.324, 5.094, 5.123]}, "PBEsol": {"a_b_c_A": [5.306, 5.071, 5.097]}, "LDA": {"a_b_c_A": [5.265, 5.033, 5.051]}, "gap_eV": {"r²SCAN+rVV10": 2.74, "r²SCAN": 2.75, "PBEsol": 2.28, "LDA": 2.2, "HSE06": 3.56}, "last_filled_and_first_empty_levels'_shifts_from_the_polar_phase_eV": {"HSE06": [0.21, -0.02]}, "lowest_sites_found": [{"what": "S", "bonded_sites": ["Hf", "Hf", "Zr"]}, {"what": "S", "bonded_sites": ["Hf", "Zr", "Zr"]}, {"what": "S", "bonded_sites": ["Hf", "Hf", "Hf"]}, {"what": "S", "bonded_sites": ["Hf", "Hf", "Zr"]}]}, "tetragonal (P4₂/nmc)": {"search": "PET-MAD relaxed 627 starts, of which 145 kept this phase, and r²SCAN+rVV10 refined 18.", "r²SCAN+rVV10": {"a_b_c_A": [5.29, 5.146, 5.17], "volume_per_cation_site_A3": 35.18, "by_element": {"Hf": {"coordination": 6.2, "bond_A": 2.132, "bader_charge_e": 2.7}, "Zr": {"coordination": 6.1, "bond_A": 2.153, "bader_charge_e": 2.65}, "O": {"coordination": 3.3, "bond_A": 2.139, "bader_charge_e": -1.35}, "S": {"coordination": 3.8, "bond_A": 2.564, "bader_charge_e": -1.14}}, "rms_shift_from_the_pure_phase_A": 0.4, "share_of_Hf_and_Zr_with_eight_bonds_of_those_that_vacancies_allow": 0.38}, "r²SCAN": {"a_b_c_A": [5.319, 5.158, 5.181]}, "PBEsol": {"a_b_c_A": [5.272, 5.138, 5.163]}, "LDA": {"a_b_c_A": [5.196, 5.1, 5.117]}, "gap_eV": {"r²SCAN+rVV10": 2.74, "r²SCAN": 2.78, "PBEsol": 2.29, "LDA": 2.03, "HSE06": 3.53}, "last_filled_and_first_empty_levels'_shifts_from_the_polar_phase_eV": {"HSE06": [0.41, 0.15]}, "lowest_sites_found": [{"what": "S", "bonded_sites": ["Hf", "Hf", "Zr", "Zr"]}, {"what": "S", "bonded_sites": ["Hf", "Zr", "Zr", "Zr"]}, {"what": "S", "bonded_sites": ["Hf", "Zr", "Zr", "Zr"]}, {"what": "S", "bonded_sites": ["Hf", "Zr", "Zr", "Zr"]}]}, "non-polar orthorhombic (Pbcn)": {"search": "PET-MAD relaxed 251 starts, of which 251 kept this phase, and r²SCAN+rVV10 refined 18.", "r²SCAN+rVV10": {"a_b_c_A": [5.686, 5.053, 5.235], "volume_per_cation_site_A3": 37.6, "by_element": {"Hf": {"coordination": 5.6, "bond_A": 2.092, "bader_charge_e": 2.71}, "Zr": {"coordination": 5.5, "bond_A": 2.109, "bader_charge_e": 2.66}, "O": {"coordination": 2.9, "bond_A": 2.096, "bader_charge_e": -1.35}, "S": {"coordination": 3.9, "bond_A": 2.559, "bader_charge_e": -1.2}}}, "r²SCAN": {"a_b_c_A": [5.745, 5.044, 5.259]}, "PBEsol": {"a_b_c_A": [5.676, 5.049, 5.225]}, "gap_eV": {"r²SCAN+rVV10": 3.62, "r²SCAN": 3.6, "PBEsol": 3.14, "HSE06": 4.47}, "last_filled_and_first_empty_levels'_shifts_from_the_polar_phase_eV": {"HSE06": [-0.62, 0.06]}, "lowest_sites_found": [{"what": "S", "bonded_sites": ["Hf", "Zr", "Zr"]}, {"what": "S", "bonded_sites": ["Hf", "Hf", "Zr"]}, {"what": "S", "bonded_sites": ["Hf", "Zr", "Zr"]}, {"what": "S", "bonded_sites": ["Hf", "Zr", "Zr"]}]}}, "r²SCAN+rVV10_structure_of_the_polar_phase": {"cell_A": [[10.652, 0.0, 0.0], [0.0, 10.17, 0.0], [0.0, 0.0, 10.213]], "fractional_positions": {"Hf": "0.0132 0.0071 0.0002; 0.0181 0.0057 0.5076; 0.9826 0.2377 0.7514; 0.0184 0.5052 0.5080; 0.0063 0.7341 0.2596; 0.2663 0.2370 0.5063; 0.2660 0.7362 0.5061; 0.4701 0.2115 0.2544; 0.4804 0.2419 0.7453; 0.5119 0.5130 0.9850; 0.5176 0.5021 0.5026; 0.4704 0.7108 0.2541; 0.7303 0.0108 0.7414; 0.7611 0.2418 0.9825; 0.7697 0.2514 0.5080; 0.7614 0.7427 0.9836", "Zr": "0.0083 0.2362 0.2606; 0.0121 0.5067 0.9986; 0.9830 0.7395 0.7518; 0.2329 0.9964 0.2501; 0.2323 0.0056 0.7531; 0.2630 0.2394 0.9996; 0.2333 0.4977 0.2494; 0.2332 0.5046 0.7532; 0.2625 0.7391 0.9996; 0.5118 0.0124 0.9849; 0.5173 0.0026 0.5020; 0.4809 0.7419 0.7442; 0.7428 0.0641 0.2541; 0.7421 0.5627 0.2550; 0.7302 0.5094 0.7407; 0.7704 0.7526 0.5067", "O": "0.1323 0.1368 0.1279; 0.1252 0.1325 0.3830; 0.1316 0.1417 0.6301; 0.1121 0.1436 0.8788; 0.0662 0.4074 0.1806; 0.1801 0.3987 0.4288; 0.0638 0.4090 0.6895; 0.1826 0.4114 0.9371; 0.1321 0.6388 0.1287; 0.1253 0.6339 0.3819; 0.1330 0.6399 0.6295; 0.1139 0.6436 0.8787; 0.0660 0.9057 0.1811; 0.1824 0.9002 0.4312; 0.0637 0.9108 0.6887; 0.1819 0.9119 0.9369; 0.3703 0.0971 0.1159; 0.3621 0.0999 0.3789; 0.3811 0.1014 0.6255; 0.3653 0.1090 0.8712; 0.3088 0.3224 0.1894; 0.4314 0.3292 0.4524; 0.3090 0.3336 0.6877; 0.4300 0.3404 0.9320; 0.3706 0.5968 0.1151; 0.3630 0.5984 0.3787; 0.3809 0.5996 0.6245; 0.3660 0.6075 0.8719; 0.3094 0.8217 0.1907; 0.4326 0.8271 0.4550; 0.3078 0.8339 0.6883; 0.4293 0.8395 0.9347; 0.6204 0.1592 0.1112; 0.6213 0.1634 0.3810; 0.6292 0.1525 0.6251; 0.6163 0.1474 0.8664; 0.6943 0.4295 0.4780; 0.5554 0.4173 0.6930; 0.6786 0.4128 0.9312; 0.6200 0.6590 0.1115; 0.6197 0.6605 0.3816; 0.6287 0.6509 0.6242; 0.6157 0.6467 0.8678; 0.6957 0.9317 0.4801; 0.5567 0.9189 0.6960; 0.6804 0.9135 0.9303; 0.8878 0.1111 0.1197; 0.8819 0.1045 0.3827; 0.8819 0.1042 0.6270; 0.8635 0.1011 0.8716; 0.9434 0.3327 0.4546; 0.8128 0.3325 0.6963; 0.9310 0.3374 0.9317; 0.8881 0.6128 0.1212; 0.8834 0.6030 0.3814; 0.8828 0.6048 0.6267; 0.8628 0.6025 0.8726; 0.9463 0.8321 0.4522; 0.8128 0.8347 0.6970; 0.9311 0.8387 0.9351", "S": "0.5456 0.4351 0.2223; 0.5454 0.9360 0.2259; 0.8005 0.3331 0.2141; 0.7996 0.8328 0.2170"}}, "notes_on_the_results": {"doubts": ["The cell that is listed as tetragonal is so only on average. It has distorted with the cell's own period, and only 38% of the Hf and Zr that could have eight bonds keep them. An undistorted tetragonal phase would lie higher.", "In LDA, the Pbcn phase relaxed to a structure nearer to the polar phase. It ended 0.25 Å rms from the pure polar phase, with 0 atoms over 0.7 Å from its sites, and 23% of the way to the Pbcn phase."]}, "run_times": ["one phase's search with PET-MAD, and its r²SCAN+rVV10 relaxations in our DFT code, 10 runs (96 atoms): 880 to 10,066 s each on 8 vCPUs (AMD EPYC, Intel Xeon).", "tighter r²SCAN+rVV10 relaxations of the phases in our DFT code, 5 runs (96 atoms): 64 to 195 s each on 8 vCPUs (AMD EPYC, Intel Xeon).", "r²SCAN+rVV10 single points in our DFT code, with a search for lower electronic states and Bader charges (96 atoms): 2,059 s on 8 vCPUs (AMD EPYC 9755).", "the phases, bands and saddle relaxed again in r²SCAN, in our DFT code, with steps from PET-MAD (96 atoms): 3,791 s on 8 vCPUs (AMD EPYC 9755).", "tighter r²SCAN relaxations of the phases in our DFT code (96 atoms): 390 s on 8 vCPUs (AMD EPYC 9755).", "r²SCAN single points in our DFT code, with a search for lower electronic states (96 atoms): 1,113 s on 8 vCPUs (AMD EPYC 9755).", "the phases, bands and saddle relaxed again in PBEsol, in our DFT code, with steps from PET-MAD (96 atoms): 3,029 s on 8 vCPUs (AMD EPYC 9755).", "tighter PBEsol relaxations of the phases in our DFT code (96 atoms): 233 s on 8 vCPUs (AMD EPYC 9755).", "PBEsol single points in our DFT code, with a search for lower electronic states (96 atoms): 194 s on 8 vCPUs (AMD EPYC 9755).", "the phases, bands and saddle relaxed again in LDA, in our DFT code, with steps from PET-MAD (96 atoms): 5,732 s on 8 vCPUs (AMD EPYC 9755).", "tighter LDA relaxations of the phases in our DFT code (96 atoms): 174 s on 8 vCPUs (AMD EPYC 9755).", "LDA single points in our DFT code, with a search for lower electronic states (96 atoms): 224 s on 8 vCPUs (AMD EPYC 9755).", "HSE06 single points in our DFT code, with a search for lower electronic states, 3 runs (96 atoms): 14 to 111 s each on one H100."]}